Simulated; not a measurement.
{"formula": "La4Ni2Zn3", "space_group": "C2/m", "property": "optical response and colour of a metal", "method": {"name": "r²SCAN", "program": "dft", "known_error": "In our tests on 21 metals, its reflectance near 633 nm missed the measured one by 4 percentage points in the median, but by 19 to 28 in copper, TiN and AuAl₂, and in an earlier test by 38 in VN."}, "notes": ["The spectrum is that of independent particles, without local fields or spin–orbit coupling. The free electrons' damping isn't calculated, but taken as 0.1 eV. The transitions between bands are smeared by 0.1 eV, and their lifetimes, which would smooth peaks and dips, are left out.", "A reflectance is a flat surface's at normal incidence, and the colour is that of its mirror reflection in daylight. They and ε are means over polarisations. The film is free-standing and has that mean ε, and the sunlight is AM1.5G. The sphere is far smaller than the wavelength, and a value for a range is a mean over photon energy.", "r²SCAN misplaces the f levels of La, so the transitions from or to them are unreliable.", "The lowest plasmon is taken as the first energy at which ε₁ rises through zero with an ε₂ under 2, or under 5 if that zero is sharp. The strongest peak of energy loss can lie far higher. Over 8 eV ε₁ often grazes zero, so the plasmon can be many eV wide, and another zero could have counted. Its energy hasn't been tested against measurement."], "caution": "The crystal's structure or ground state is in some doubt; see the notes after the results.", "values": {"unscreened_plasma_energy_of_free_electrons_eV": 2.78, "least_unscreened_plasma_energy_over_polarisations_eV": 2.65, "polarisation_of_plasmon_and_onset": "none, as they are those of the mean ε", "lowest_plasmon_eV": 11.89, "interband_onset_eV": null, "reflectance_percent": {"450 nm": 58, "550 nm": 58, "633 nm": 59, "650 nm": 59}, "permittivity_at_633_nm": {"ε1": -4.9, "ε2": 20}, "interband_ε2": {"0.5 eV": 103, "0.75 eV": 56, "1 eV": 41, "1.25 eV": 31, "1.5 eV": 27, "2 eV": 19, "3 eV": 10, "5 eV": 5.4}, "plasmonic_quality_−ε1/ε2_at_633_nm": 0.24, "colour_CIELAB": {"L*": 81, "a*": 0, "b*": 0, "C*": 1}, "sunlight_absorbed_by_an_opaque_piece_percent": 37, "daylight_through_a_10_nm_film_percent": 23, "width_of_hyperbolic_range_eV": 0.0, "absorption_of_a_small_sphere_in_water_um2_per_um3": {"400 to 700 nm": 18, "700 to 1350 nm": 5.0}, "mean_interband_ε2_from_800_to_2500_nm": 46}, "structure": {"cell": {"a": 14.795, "b": 4.368, "c": 6.747, "beta": 107.75}, "sites": [["La", "4i", 0.2315, 0, 0.1939], ["La", "4i", 0.4257, 0, 0.6473], ["Ni", "4i", 0.3926, 0, 0.0681], ["Zn", "2a", 0, 0, 0], ["Zn", "4i", 0.0897, 0, 0.7205]], "relaxed_in": "r²SCAN", "starting_structure": "a calculated one from the Alexandria database"}, "ground_state": {"method": "r²SCAN", "program": "dft", "energy_above_hull_meV_per_atom": 39, "magnetic_order": "none"}, "notes_on_the_results": {"notes": ["The free electrons' plasma energy is 2.78 eV (2.9 along b, 2.8 at 28° from c and 2.6 at 46° from a). With the transitions between bands, the lowest plasmon lies at 11.89 eV, where the mean ε₁ rises through zero and ε₂, with the free electrons' part, is 0.56.", "The mean ε₂ of the transitions between bands is already over 1 at 0.3 eV, the lowest energy that is looked at, so no onset is given. A clear window, in which it stays under 1 just above the plasmon, is looked for only where the plasmon lies under 5 eV.", "At 633 nm, depending on the polarisation, the reflectance runs from 56 to 62%, a contrast of 6 points.", "The absorption of a small sphere of it in water has no strong, clear peak between 0.5 and 5 eV, but rises to 96 μm² per μm³ by 5 eV. The sphere's plasmon needs ε₁ near −3.5 and a small ε₂.", "From 0.3 eV, the lowest energy that is looked at, to 0.37 eV, ε₁ is negative for one polarisation and positive for another. But to count as hyperbolic it has to be larger in size than ε₂ in both, and no such range is 0.05 eV wide. Within that stretch it comes nearest at 0.30 eV, where ε is −49 + 195i along b and 16 + 201i at 6° from a.", "The remaining notes are on the crystal's structure and ground state.", "Another structure of this formula, one built by analogy with a form of Nd₄Ni₂Zn₃, in space group P2/m, lies 37 meV per atom below the crystal."]}, "run_times": {"this_property": ["r²SCAN single point with independent-particle optics (9 atoms, 336 k-points, 176 bands, k·p interpolation between the k-points): 70 s on 16 vCPUs (Intel Xeon)."]}}